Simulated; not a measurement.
{"step": "Ir(MeCp)(cod)* + H* → Ir(cod)* + MeCpH*", "abbreviations": {"MeCpH": "1-methylcyclopentadiene, C6H8", "MeCp": "methylcyclopentadienyl, C6H7", "cod": "1,5-cyclooctadiene, C8H12"}, "face": "Ir(100)", "about": "Part of a network of reactions for the thermal atomic layer deposition of Ir on itself. The slab was cut from the crystal at rev-vdW-DF2's lattice (a = 3.859 Å), and is 7.7 Å thick, with its lowest 60% of atoms held. In rev-vdW-DF2 its surface energy is 22% above that of the lowest face that was tried, (111). In rev-vdW-DF2's tests of this slab with Cl, CO and an adatom, a finer k-mesh than the energies' moved an energy of adsorption by up to 0.009 eV (0.5%), a wider cell (where the site was the same) by 0.02 eV (0.9%), and more held layers by 0.06 eV (3.3%), where the percentages are of those energies' mean size. This face is as it was cut. A real clean Ir(100) takes on a denser, nearly hexagonal top layer, which many adsorbates undo, and which wasn't calculated.", "method": "Plane-wave PAW DFT in our DFT code. rev-vdW-DF2 made the structures and vibrations, from starts that learned potentials proposed, and r²SCAN+rVV10, optB88-vdW and RPBE are single points on those structures. optB88-vdW is close kin to rev-vdW-DF2, so their agreement shows little, and RPBE has no dispersion, so it binds large fragments too weakly. A star marks what is adsorbed. Each fragment is alone in its cell on a clean face, where a film that grows is crowded and rough. Energies are electronic, with no zero-point energy unless they say so. The slab is Ir125, with its lowest 75 atoms held, in a cell of 1.86 nm² by 30 Å, with a dipole correction. Its k-mesh is 2×2 shifted for structures and 3×3 shifted for energies, which are extrapolated from a Gaussian smearing of 0.2 eV. Each energy had a search for lower electronic states. rev-vdW-DF2's also tested for a magnet, and the other methods have spin only where it found one. Wavenumbers are with the slab held still, so by the reduced mass the stretch of a bond to one of its atoms is too low, by up to about half where that atom is much the lighter. Reactants and products are each at their lowest found, and apart, from runs that aren't among those timed here. For a metal complex that any cycle doses, a whole silane, H2, O2, O3 and N2O, that is only among the forms in which it lands from the gas. Atoms count as bonded within 1.22 times the sum of their covalent radii plus 0.1 Å, and hollows of different stacking aren't told apart.", "search": "The learned potential PET-MAD began 64 scans, and refined the lowest. Another learned potential climbed from 32 copies of the lowest tops. DFT tried 3 of the lowest paths, and a lower one may exist. Moves between sites and conformers are taken to be faster than the step. One calculator jumped between all these structures, which is the likely cause of any warning on its trajectory's energy.", "known_errors": ["Against 15 barriers of small molecules on Ru, Rh, Ir and NiAl, derived from measurements (three are those of functionals that match molecular beams, one of them RPBE), the mean absolute error was 0.41 eV (46% of the mean size) in rev-vdW-DF2, 0.50 (55%) in r²SCAN+rVV10, 0.35 (39%) in optB88-vdW and 0.16 (18%) in RPBE. On average rev-vdW-DF2 put the 7 from the gas 0.56 eV (77%) too low, the 5 splittings on the surface 0.29 eV (31%) too low and the 3 recombinations 0.28 eV (22%) too high. In rev-vdW-DF2, 29 differences between them of over 0.2 eV (0.87 on average) were 58% off, and 86% had the right sign. So rev-vdW-DF2 missed our pass mark (0.2 eV and 25%, with differences under 50% off and 85% right in sign). RPBE met it. Trends between faces are barely tested. No measured case had a halogen, a precursor or a large ligand, or was on Mo or a silicide.", "In all 26 whole reactions that were checked against tabulated enthalpies (of metal halides, carbonyls and RuO₄), all four methods put the way from the gaseous precursor to the film too far uphill, by a mean 1.6 to 1.9 eV a molecule (47% to 57% of the mean size). Their spread doesn't show this error, and how it's shared among the steps is unknown.", "A random 162 steps were searched again on PET-MAD alone, about three times as hard and from another seed. In rev-vdW-DF2 its top was over 0.1 eV lower (about 14% of a typical barrier) in 24, and that much higher in 11. Only 10 of the lower ones were converged saddles that lead to the products, and those were at most 0.5 eV lower.", "As a test of the program alone, VASP made r²SCAN+rVV10 single points on the same structures for 1099 steps of smaller fragments without spin. Its barriers differed from our DFT code's by a mean 0.004 eV (0.6% of their mean size), and by at most 0.03."], "outcome": "On the lowest proposed path DFT couldn't converge this step's saddle, so the barrier is only an estimate, which may be too high or too low. The top is no stationary point: DFT relaxed it with its reacting coordinates held where PET-MAD's path was highest, and with springs on any other bond within the adsorbate that was about to part. ", "reaction_energy_eV": {"rev-vdW-DF2": -3.34, "r²SCAN+rVV10": -3.5, "optB88-vdW": -3.34, "RPBE": -2.68, "range": "0.82 eV, 26% of their mean size (0.16 eV without RPBE)", "signs": "agree"}, "in_rev-vdW-DF2": {"apart": {"Ir(MeCp)(cod)*": "C to 1 Ir (×3)", "H*": "H to 2 Ir", "Ir(cod)*": "Ir to 4 Ir", "MeCpH*": "C to 1 Ir (×4)"}, "at_the_top": {"bonds_to_the_slab_Å": {"C6–Ir(s)": [2.27], "C7–Ir(s)": [2.13], "C9–Ir(s)": [2.12], "C11–Ir(s)": [2.11], "C13–Ir(s)": [2.25], "H35–Ir(s)": [1.73, 1.84]}, "own_bonds_Å": {"C2–C6": 1.5, "C6–C7": 1.5, "Ir1–C9": 2.29, "C7–C9": 1.5, "Ir1–H10": 1.91, "C9–H10": 1.17, "Ir1–C11": 2.23, "C9–C11": 1.51, "Ir1–H12": 1.96, "C11–H12": 1.16, "C6–C13": 1.43, "C11–C13": 1.48, "Ir1–C15": 2.13, "Ir1–C17": 2.13, "C15–C17": 1.43, "C17–C19": 1.51, "C19–C22": 1.54, "Ir1–C25": 2.14, "C22–C25": 1.52, "Ir1–C27": 2.12, "C25–C27": 1.43, "C27–C29": 1.51, "C15–C32": 1.52, "C29–C32": 1.54}, "bader_charge_e": 0.05, "bader_charges_e": {"Ir1": 0.44, "C2": 0.03, "C6": -0.06, "C7": -0.08, "C9": -0.18, "C11": -0.22, "C13": -0.08, "C15": -0.07, "C17": -0.07, "C19": 0.06, "C22": 0.05, "C25": -0.08, "C27": -0.07, "C29": 0.05, "C32": 0.05}, "work_function_eV": {"clean": 5.81, "with_it": 4.08}, "d_band_centre_of_the_bonded_atoms_when_clean_eV": -2.03, "largest_move_of_a_slab_atom_Å": 0.19}}, "notes": ["Ir(MeCp)(cod)* is taken as it lands from the gas, with no full bond from its Ir to the slab. A form with one may be much lower, and may be the one in which it lands on another face.", "Whatever has over nine atoms other than H is in a wider cell than the rest. Each energy is taken against its own cell's clean slab."], "run_times": ["a search for a fragment's poses with the learned potential PET-MAD (159 atoms): 2,670 s on 16 vCPUs (Intel Xeon).", "a search for a step's saddles with the learned potential PET-MAD (160 atoms): 8,844 s on 16 vCPUs (AMD EPYC).", "rev-vdW-DF2 search for a saddle and its ends in our DFT code, with the learned potential PET-MAD choosing the steps (160 atoms): 20,317 s on 16 vCPUs (AMD EPYC).", "rev-vdW-DF2 relaxation of a slab in our DFT code (125 atoms): 186 s on 16 vCPUs (Intel Xeon).", "a run of our DFT code that needed more memory, 2 runs (125 to 160 atoms): 231 to 258 s each on 16 vCPUs (AMD EPYC).", "rev-vdW-DF2 single point on a slab in our DFT code, with a search for lower electronic states, 2 runs (125 to 160 atoms): 750 to 959 s each on 32 vCPUs (AMD EPYC, Intel Xeon).", "r²SCAN+rVV10 single point on a slab in our DFT code, with a search for lower electronic states, 2 runs (125 to 160 atoms): 541 to 1,051 s each on 16 vCPUs (AMD EPYC, Intel Xeon).", "optB88-vdW single point on a slab in our DFT code, with a search for lower electronic states, 2 runs (125 to 160 atoms): 213 to 722 s each on 16 vCPUs (AMD EPYC, Intel Xeon).", "RPBE single point on a slab in our DFT code, with a search for lower electronic states, 2 runs (125 to 160 atoms): 152 to 374 s each on 16 vCPUs (AMD EPYC).", "rev-vdW-DF2 single point on a slab in our DFT code, with a search for lower electronic states (125 atoms): 294 s on 16 vCPUs (Intel Xeon).", "searches for saddles and their ends with a learned potential, and not DFT (160 atoms): 32 s on one shared H100.", "rev-vdW-DF2 force constants of an adsorbate by finite differences in our DFT code, 6 runs (160 atoms): 1,790 to 7,594 s each on 16 vCPUs (AMD EPYC, Intel Xeon)."]}